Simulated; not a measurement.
{"formula": "La2MgP2", "space_group": "P4/mbm", "property": "optical response and colour of a metal", "method": {"name": "r²SCAN", "program": "dft", "known_error": "In our tests on 21 metals, its reflectance near 633 nm missed the measured one by 4 percentage points in the median, but by 19 to 28 in copper, TiN and AuAl₂, and in an earlier test by 38 in VN."}, "notes": ["The spectrum is that of independent particles, without local fields or spin–orbit coupling. The free electrons' damping isn't calculated, but taken as 0.1 eV. The transitions between bands are smeared by 0.1 eV, and their lifetimes, which would smooth peaks and dips, are left out.", "A reflectance is a flat surface's at normal incidence, and the colour is that of its mirror reflection in daylight. They and ε are means over polarisations. The film is free-standing and has that mean ε, and the sunlight is AM1.5G. The sphere is far smaller than the wavelength, and a value for a range is a mean over photon energy. The dip is the lowest clear local minimum from 390 to 750 nm, and its place is only rough.", "r²SCAN misplaces the f levels of La, so the transitions from or to them are unreliable.", "The lowest plasmon is taken as the first energy at which ε₁ rises through zero with an ε₂ under 2, or under 5 if that zero is sharp. The strongest peak of energy loss can lie far higher. Over 8 eV ε₁ often grazes zero, so the plasmon can be many eV wide, and another zero could have counted. Its energy hasn't been tested against measurement."], "values": {"unscreened_plasma_energy_of_free_electrons_eV": 1.67, "polarisation_of_plasmon_and_onset": "none, as they are those of the mean ε", "lowest_plasmon_eV": 14.45, "interband_onset_eV": null, "reflectance_percent": {"450 nm": 36, "550 nm": 41, "633 nm": 48, "650 nm": 48}, "permittivity_at_633_nm": {"ε1": 8.0, "ε2": 19}, "dip_in_reflectance": {"wavelength_nm": 430, "reflectance_percent": 35}, "interband_ε2": {"0.5 eV": 12, "0.75 eV": 6.5, "1 eV": 4.4, "1.25 eV": 6.6, "1.5 eV": 13, "2 eV": 18, "3 eV": 9.7, "5 eV": 8.6}, "colour_CIELAB": {"L*": 71, "a*": 3, "b*": 7, "C*": 8}, "sunlight_absorbed_by_an_opaque_piece_percent": 59, "daylight_through_a_10_nm_film_percent": 32, "width_of_hyperbolic_range_eV": 0.0, "absorption_of_a_small_sphere_in_water_um2_per_um3": {"400 to 700 nm": 13, "700 to 1350 nm": 2.7}, "mean_interband_ε2_from_800_to_2500_nm": 7.3}, "structure": {"cell": {"a": 7.778, "c": 4.039}, "sites": [["La", "4g", 0.1511, 0.6511, 0], ["Mg", "2b", 0, 0, 0.5], ["P", "4h", 0.3395, 0.8395, 0.5]], "relaxed_in": "r²SCAN", "starting_structure": "a calculated one from the Alexandria database"}, "ground_state": {"method": "r²SCAN", "program": "dft", "energy_above_hull_meV_per_atom": 123, "magnetic_order": "none"}, "notes_on_the_results": {"notes": ["The mean ε₁ first rises through zero at 0.55 eV, but with an ε₂ of 11 that is too damped to count as a plasmon. The lowest zero that is sharp, or has little loss, is the plasmon at 14.45 eV.", "Up to 8 eV, the mean ε₂ of the transitions between bands has local peaks of 19 at 1.8 eV and 17 at 3.6 eV. It is already over 1 at 0.3 eV, the lowest energy that is looked at, so no onset is given. A clear window, in which it stays under 1 just above the plasmon, is looked for only where the plasmon lies under 5 eV.", "Between 0.5 and 5 eV, a small sphere of it in water absorbs with its most prominent peak at 2.76 eV, where its cross-section for each volume is 16 μm² per μm³ and ε is 4.3 + 14i for the polarisation that absorbs most. By 5 eV that cross-section has risen further, to 58. The sphere's plasmon needs ε₁ near −3.5 and a small ε₂.", "From 4.14 eV to 4.46 eV, ε₁ is negative for one polarisation and positive for another, and that is the widest of several such stretches. But to count as hyperbolic it has to be larger in size than ε₂ in both, and no such range is 0.05 eV wide. Within that stretch it comes nearest at 4.24 eV, where ε is 0.90 + 11i across c and −0.50 + 12i along c."]}, "run_times": {"this_property": ["r²SCAN single point with independent-particle optics (10 atoms, 224 k-points, 112-point k-mesh for the optics, 160 bands, k·p interpolation between the k-points): 1.9 min on 4 vCPUs (Intel Xeon)."]}}